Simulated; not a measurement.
{"formula": "Be2B", "space_group": "Fm-3m", "property": "the elastic constants, and the bulk, shear and Young's moduli", "method": {"name": "small strains, starting from the crystal as relaxed in optB86b-vdW", "program": "VASP 6.6.1", "run_in": "optB86b-vdW", "as_run": ["VASP strained the relaxed crystal, in optB86b-vdW."], "in_general": "The cell is strained slightly along each independent direction, its atoms are relaxed, and the elastic constants are read from the stresses, in the ground state's own method and magnetic order. The moduli are Hill's means for a dense polycrystal at 0 K. They say how a perfect crystal gives at first, and nothing of when it yields or breaks. Our DFT code, VASP or ABINIT gives the forces and stresses, and our own scripts fit the constants to them. Outside our DFT code they also relax the atoms, and they correct VASP's stress for its cutoff."}, "notes": ["VASP strained the relaxed crystal, in optB86b-vdW."], "values": {"bulk_modulus_in_GPa": 147, "shear_modulus_in_GPa": 113, "Young's_modulus_in_GPa": 270}, "structure": {"cell": {"a": 4.57}, "sites": [["Be", "8c", 0.25, 0.25, 0.25], ["B", "4a", 0, 0, 0]], "relaxed_in": "optB86b-vdW", "starting_structure": "a measured one from the Crystallography Open Database"}, "notes_on_the_results": {"notes": ["Elastic constants in GPa (atoms relaxed under strains of about 2%): C₁₁ = 262, C₁₂ = 89.0, C₄₄ = 136.", "A polycrystal, by Hill's mean: bulk modulus 147 GPa, shear modulus 113 GPa, Young's modulus 270 GPa, Poisson's ratio 0.19."]}, "run_times": {"this_calculation": ["The learned potential PET-OMat, finite-difference Hessian to precondition DFT's relaxation, 2 runs (3 atoms): 9 s each on 4 vCPUs (AMD EPYC).", "VASP, optB86b-vdW relaxation in a fixed cell for the elastic constants, 2 runs (3 atoms, 23×23×23 k-mesh, 3 steps): 99 s each on 16 vCPUs.", "Together these used 54 vCPU-minutes."]}}